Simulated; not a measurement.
{"fragment": "Al(C2H5)", "formula": "AlC2H5", "face": "D0₂₃-ZrAl₃(110)", "about": "Part of a network of reactions for the thermal atomic layer deposition of ZrAl3 on itself. The slab was cut from the crystal at rev-vdW-DF2's lattice (a = 4.007, c = 17.296 Å), and is 8.6 Å thick, with its lowest 57% of atoms held and Al outermost. In rev-vdW-DF2 it had the lowest surface energy of 26 endings of 5 low-index faces that aren't polar, each in its smallest cell, at chemical potentials midway between those of the film's equilibria with its two neighbouring solids. In rev-vdW-DF2's tests of this slab with Cl, CO and an adatom, a finer k-mesh than the energies' moved an energy of adsorption by up to 0.03 eV (1.9%), a wider cell (where the site was the same) by 0.01 eV (0.7%), and more held layers by 0.05 eV (3.6%), where the percentages are of those energies' mean size. The film is taken to be this form of the crystal, though it may grow in another, or be amorphous.", "method": "Plane-wave PAW DFT. rev-vdW-DF2 made the structures and vibrations, from starts that learned potentials proposed, and r²SCAN+rVV10, optB88-vdW and RPBE are single points on those structures. optB88-vdW is close kin to rev-vdW-DF2, so their agreement shows little, and RPBE has no dispersion, so it binds large fragments too weakly. A star marks what is adsorbed. Each fragment is alone in its cell on a clean face, where a film that grows is crowded and rough. Energies are electronic, with no zero-point energy unless they say so. The slab is Al66Zr18, with its lowest 48 atoms held, in a cell of 1.47 nm² by 27.5 Å, with a dipole correction. Its k-mesh is 2×2 shifted for structures and 3×3 shifted for energies, which are extrapolated from a Gaussian smearing of 0.2 eV. Each energy had a search for lower electronic states. rev-vdW-DF2's also tested for a magnet, and the other methods have spin only where it found one. Free molecules and solids were relaxed in rev-vdW-DF2 too, in cells and meshes of their own, and each method has one cutoff for them and the slab. Atoms count as bonded within 1.22 times the sum of their covalent radii plus 0.1 Å, and hollows of different stacking aren't told apart. Wavenumbers are with the slab held still, so by the reduced mass the stretch of a bond to one of its atoms is too low, by up to about half where that atom is much the lighter.", "search": "The learned potential PET-MAD relaxed 112 starts, which were made by docking it at random sites. It then tried 64 changes to the lowest. Another learned potential relaxed 144 more starts. DFT relaxed 5 of the proposed structures.", "known_errors": ["Against 9 binding energies of H, O and small molecules on Ru, Rh and Ir, derived from measurements, the mean absolute error was 0.33 eV (29% of the mean size) in rev-vdW-DF2, 0.49 (43%) in r²SCAN+rVV10, 0.33 (29%) in optB88-vdW and 0.29 (25%) in RPBE. In rev-vdW-DF2, all of them were too strong. RPBE's error is mostly that of NH₃ and two alkanes, which it binds too weakly or not at all. In rev-vdW-DF2, 7 differences between them of over 0.2 eV (0.61 on average) were 25% off, and 100% had the right sign. So rev-vdW-DF2 missed our pass mark (0.2 eV and 25%, with differences under 50% off and 85% right in sign). Trends between faces are barely tested. No measured case had a halogen, a precursor or a large ligand, or was on Mo or a compound.", "In all 26 whole reactions that were checked against tabulated enthalpies (of metal halides, carbonyls and RuO₄), all four methods put the way from the gaseous precursor to the film too far uphill, by a mean 1.6 to 1.9 eV a molecule (47% to 57% of the mean size). Their spread doesn't show this error, and how it's shared among the steps is unknown.", "A random 75 early fragments were searched again, about three times as hard and from another seed. In rev-vdW-DF2 that found a state over 0.1 eV lower (3% of a mean formation energy) in 6 of them, by at most 0.8 eV. The larger ones among them had had about 50 to 65 starts on PET-MAD, where later ones have 112."], "first_starts_that_became_something_else_on_PET-MAD": {"Al* + C2H5*": 2}, "formation_energy_eV": {"reaction": "Al(solid) + 2 CH4(g) → Al(C2H5)* + 1.5 H2(g)", "rev-vdW-DF2": 0.85, "r²SCAN+rVV10": 0.93, "optB88-vdW": 0.79, "RPBE": 1.27, "range": "0.48 eV, 50% of their mean size (0.14 eV without RPBE)", "signs": "agree"}, "in_rev-vdW-DF2": {"bonded": "Al to 5 Al", "bonds_to_the_slab_Å": {"Al1–Al(s)": [2.56, 2.67, 2.72, 3.0, 3.07]}, "own_bonds_Å": {"Al1–C2": 2.0, "C2–H3": 1.1, "C2–H4": 1.1, "C2–C5": 1.53, "C5–H6": 1.1, "C5–H7": 1.1, "C5–H8": 1.1}, "bader_charge_e": 0.15, "bader_charges_e": {"Al1": 0.83, "C2": -0.64, "H3": -0.01, "H4": -0.01, "C5": 0.04, "H6": -0.02, "H7": -0.01, "H8": -0.02}, "work_function_eV": {"clean": 4.21, "with_it": 4.12}, "largest_move_of_a_slab_atom_Å": 0.46, "wavenumbers_cm-1": "31 61 85 92 171 173 226 268 569 603 894 930 980 1146 1207 1362 1393 1438 1445 2918 2922 2961 2974 2984", "poses_and_their_eV_above_it_on_the_structures_mesh": [["Al to 5 Al", 0.0], ["Al to 4 Al and 1 Zr", 0.07], ["Al to 4 Al and 1 Zr", 0.08]], "structure_Å": "Al1 0.00 0.00 0.99; C2 0.35 -0.53 2.88; H3 0.30 0.40 3.46; H4 1.39 -0.89 2.96; C5 -0.63 -1.57 3.42; H6 -1.68 -1.22 3.35; H7 -0.43 -1.80 4.48; H8 -0.58 -2.52 2.86; Al(s) 0.09 -0.20 -1.57; Al(s) -2.52 0.39 0.05; Al(s) -0.54 2.45 0.06; Al(s) 0.64 -2.72 -0.28; Al(s) 2.63 -0.69 -0.27"}, "run_times": ["a search for a fragment's poses with the learned potential PET-MAD (92 atoms): 826 s on 16 vCPUs (Intel Xeon).", "relaxations with a learned potential, and not DFT (92 atoms): 20 s on one shared H100.", "rev-vdW-DF2 relaxation of a slab, 6 runs (84 to 92 atoms): 34 to 382 s each on 16 vCPUs (AMD EPYC, Intel Xeon).", "rev-vdW-DF2 single point on a slab, with a search for lower electronic states, 4 runs (84 to 92 atoms): 20 to 498 s each on 16 vCPUs (AMD EPYC, Intel Xeon).", "r²SCAN+rVV10 single point on a slab, with a search for lower electronic states, 2 runs (84 to 92 atoms): 112 to 136 s each on 16 vCPUs (AMD EPYC).", "optB88-vdW single point on a slab, with a search for lower electronic states, 2 runs (84 to 92 atoms): 47 to 71 s each on 16 vCPUs (AMD EPYC).", "RPBE single point on a slab, with a search for lower electronic states, 2 runs (84 to 92 atoms): 30 to 73 s each on 16 vCPUs (AMD EPYC, Intel Xeon).", "rev-vdW-DF2 force constants of an adsorbate by finite differences in the DFT code, 2 runs (92 atoms): 444 to 686 s each on 16 vCPUs (Intel Xeon)."]}